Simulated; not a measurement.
{"formula": "(NH4)2NaVF6", "space_group": "C2/m", "property": "refractive index and optical absorption", "method": {"name": "r²SCAN+U by independent particles, moved to HSE06's gap, without excitons, local fields, phonons or spin–orbit coupling", "program": "dft", "known_error": "We have no test on magnets, and in our tests on 54 other crystals with direct gaps over 1.2 eV, it missed the refractive index measured below the gap by 3% on average."}, "notes": ["The onsets share the error of HSE06's gap. In our tests on 44 magnetic insulators of 3d metals, HSE06 missed the measured gap, mostly an edge of absorption, by 0.7 eV on average, and was usually too wide.", "Coordinates of k are in the reciprocal axes of the conventional cell.", "The remaining notes are on the crystal's structure and ground state.", "In our tests on five chlorides and bromides, the gap in r²SCAN with a U was up to 1.5 eV too narrow. We have tested no fluoride, whose gap may be several eV too narrow.", "r²SCAN+U can choose the wrong magnetic order, or give one to a crystal that really has none.", "With a U, an order of the d orbitals can distort a crystal far more than it really does."], "caution": "Some of these results are doubtful; see the notes after them.", "values": {"refractive_index_at_long_wavelengths": 1.47, "electronic_permittivity": 2.15, "refractive_index_at_589_nm": 1.47, "refractive_index_at_589_nm_by_polarisation": {"at 43° from a": 1.45, "along b": 1.48, "at 10° from c": 1.49}, "birefringence_at_long_wavelengths": 0.038, "birefringence_at_589_nm": 0.04, "abbe_number": 84, "onset_of_direct_absorption_at_1_per_μm_eV": 7.3, "onset_above_band_gap_eV": 3.7, "onset_of_direct_absorption_at_10_per_μm_eV": 7.62, "direct_absorption_at_589_nm_per_μm": 0, "efficiency_of_an_ideal_solar_cell_0.5_μm_thick_by_direct_absorption_percent": 0.0}, "structure": {"cell": {"a": 10.237, "b": 5.921, "c": 5.857, "beta": 123.2}, "sites": [["Na", "2a", 0, 0, 0], ["V", "2d", 0, 0.5, 0.5], ["N", "4i", 0.2529, 0, 0.7578], ["H", "4i", 0.1414, 0, 0.5912], ["H", "4i", 0.2541, 0, 0.9358], ["H", "8j", 0.191, 0.3604, 0.2495], ["F", "4i", 0.2665, 0, 0.2396], ["F", "8j", 0.0162, 0.268, 0.2862]], "relaxed_in": "r²SCAN+U (U = 1 eV on V)", "starting_structure": "a calculated one from the Materials Project"}, "ground_state": {"method": "r²SCAN+U", "program": "dft", "energy_above_hull_meV_per_atom": 0, "magnetic_order": "ferromagnetic", "kind_of_order_is_decided_in_this_method": false}, "notes_on_the_results": {"notes": ["Every transition is moved up by 1.83 eV, which makes the least direct gap 3.61 eV, as in HSE06. That is also its band gap.", "The transition across r²SCAN+U's least direct gap, at the zone-boundary point k = (1, 0, 0), is forbidden or nearly so: its Kane energy 2|p|²/m is under 0.01 eV. No transition at that point up to 3.0 eV higher has a mean Kane energy of 1 eV.", "Direct absorption that is under 1 per μm, but can still matter in a thick piece, begins at the least direct gap of 3.61 eV.", "Some polarisation reaches 1 per μm at 7.27 eV, but from 8.20 to 8.47 eV none does, and only at 9.25 eV do they all. The first polarisation lies at 10° from c and the last nearly perpendicular to the bc plane, 90° apart. In between, the strongest absorption falls back to 0.32 per μm, at 8.26 eV.", "Up to 11 eV, the mean ε₂, smoothed by 0.1 eV, has peaks of 0.91 at 7.7 eV, 0.75 at 9.0 eV and 2.9 at 10.5 eV.", "The shift exceeds the gap that it corrects, so the strength of the absorption near the edge is uncertain. Where that absorption is strong, the index is uncertain too, even at long wavelengths. In a magnet one shift for all transitions is crude, and those within an ion's own shell, which colour many such crystals, are missing.", "A weaker band lies below the main absorption, and the onset at 1 per μm may be either's.", "The remaining notes are on the crystal's structure and ground state.", "The crystal's relaxation moved far from the starting structure.", "The crystal's relaxation began in space group Fm-3m with 18 atoms in the primitive cell, and didn't keep that symmetry.", "The magnetic order is undecided, since the lowest states are too close to rank with confidence.", "The gap depends on the order: in r²SCAN+U and on the same k-points, another state, with opposed spins and no net moment, has a gap that is 0.06 eV wider."]}, "run_times": {"this_property": ["HSE06 single point with band energies (18 atoms, 48 k-points, bands at 2 k-points, spin-polarised): 61 s on 16 vCPUs (Intel Xeon).", "r²SCAN+U single point with independent-particle optics (18 atoms, 300 k-points, 87 bands, k·p interpolation between the k-points, spin-polarised): 48 s on 16 vCPUs (Intel Xeon).", "r²SCAN+U single point with independent-particle optics (18 atoms, 300 k-points, 1 k-point for the optics, 29 empty bands, spin-polarised): 33 s on 16 vCPUs (Intel Xeon).", "Together these used 38 vCPU-minutes."]}}